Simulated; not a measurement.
{"formula": "NiCu", "space_group": "Pmmn", "property": "plasma frequency and Fermi velocity", "method": {"name": "r²SCAN", "program": "The DFT code and BoltzTraP2 26.3.1", "known_error": "In our tests on 28 metals, its plasma frequencies missed the measured ones by 13% in the median and were mostly too high, most of all in the magnets Fe and FeSn, at 1.7 and 2.6 times the measured."}, "notes": ["BoltzTraP2 interpolated the bands from 2565 irreducible k-points. The sums over the Fermi surface are at 300 K, without spin–orbit coupling. The plasma frequency is Drude's, unscreened. All electrons are taken to have one mean free path λ, which isn't calculated. Correlations that make electrons heavier are left out.", "These are the figures of the magnetic order that is given, and can change much with that order.", "The remaining notes are on the crystal's structure and ground state.", "r²SCAN can give a metal moments that are too large, or that the real one lacks, and can choose the wrong order."], "caution": "The crystal's structure or ground state is in some doubt; see the notes after the results.", "values": {"plasma_frequency_eV": 4.5, "rms_fermi_velocity_1e5_m_per_s": 2.72, "resistivity_times_mean_free_path_1e-16_ohm_m2": 8.24, "lowest_plasma_frequency_eV": 4.27, "highest_plasma_frequency_eV": 4.64, "resistivity_times_mean_free_path_along_best_axis_1e-16_ohm_m2": 6.54, "resistivity_times_mean_free_path_along_worst_axis_1e-16_ohm_m2": 10.8}, "structure": {"origin_choice": 2, "cell": {"a": 2.492, "b": 3.501, "c": 5.01}, "sites": [["Ni", "2a", 0.25, 0.25, 0.1173], ["Cu", "2a", 0.25, 0.25, 0.6258]], "relaxed_in": "r²SCAN", "starting_structure": "a calculated one from the Alexandria database"}, "ground_state": {"method": "r²SCAN", "program": "dft", "energy_above_hull_meV_per_atom": 49, "magnetic_order": "antiferromagnetic", "kind_of_order_is_decided_in_this_method": false}, "notes_on_the_results": {"notes": ["The plasma frequency is 4.64 eV along a, 4.57 along b and 4.27 along c, with a root mean square of 4.50.", "The resistivity times λ is 6.54 × 10⁻¹⁶ Ω m² along a, 8.41 along b and 10.8 along c, with a harmonic mean of 8.24.", "The remaining notes are on the crystal's structure and ground state.", "Another structure of this formula, one from the Materials Project in space group R-3m, lies 10 meV per atom below the crystal.", "The magnetic order is undecided, since the lowest states are too close to rank with confidence."]}, "run_times": {"this_property": ["r²SCAN single point with band energies, 14 runs (8 atoms, 2,400 k-points, spin-polarised): from 20 s (bands at 336 k-points) to 37 s (bands at 428 k-points) on 16 vCPUs (AMD EPYC), summing to 6.2 min.", "BoltzTraP2, band interpolation and Boltzmann transport, 4 runs (8 atoms, 24 bands): from 22 s (166 irreducible k-points) to 66 s (2,565 irreducible k-points) on 4 vCPUs (AMD EPYC), summing to 2.3 min.", "Together these used 1.8 vCPU-hours."]}}